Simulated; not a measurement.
{"formula": "Ba2Pd8As", "space_group": "Amm2", "property": "plasma frequency and Fermi velocity", "method": {"name": "r²SCAN", "program": "The DFT code and BoltzTraP2 26.3.1", "known_error": "In our tests on 28 metals, its plasma frequencies missed the measured ones by 13% in the median and were mostly too high, most of all in the magnets Fe and FeSn, at 1.7 and 2.6 times the measured."}, "notes": ["BoltzTraP2 interpolated the bands from 436 irreducible k-points. The sums over the Fermi surface are at 300 K, without spin–orbit coupling. The plasma frequency is Drude's, unscreened. All electrons are taken to have one mean free path λ, which isn't calculated. Correlations that make electrons heavier are left out."], "values": {"plasma_frequency_eV": 2.83, "rms_fermi_velocity_1e5_m_per_s": 3.7, "resistivity_times_mean_free_path_1e-16_ohm_m2": 23.8, "lowest_plasma_frequency_eV": 1.69, "highest_plasma_frequency_eV": 3.43, "resistivity_times_mean_free_path_along_best_axis_1e-16_ohm_m2": 16.2, "resistivity_times_mean_free_path_along_worst_axis_1e-16_ohm_m2": 61.4}, "structure": {"cell": {"a": 4.392, "b": 18.387, "c": 5.429}, "sites": [["Ba", "4d", 0, 0.1209, 0], ["Pd", "2a", 0, 0, 0.4927], ["Pd", "2b", 0.5, 0, 0.1532], ["Pd", "4d", 0, 0.2081, 0.5022], ["Pd", "4e", 0.5, 0.1162, 0.4936], ["Pd", "4e", 0.5, 0.2507, 0.253], ["As", "2b", 0.5, 0, 0.6995]], "relaxed_in": "r²SCAN", "starting_structure": "a calculated one, made by putting other elements into a structure from the Materials Project or the Crystallography Open Database and relaxing it with the learned potential PET-OMat"}, "ground_state": {"method": "r²SCAN", "program": "dft", "energy_above_hull_meV_per_atom": 0, "magnetic_order": "none"}, "notes_on_the_results": {"notes": ["The plasma frequency is 3.43 eV along a, 3.06 along c and 1.69 along b, with a root mean square of 2.83. On their own k-mesh, these sums have 0.45 states per eV and atom at the Fermi level.", "The resistivity times λ is 16.2 × 10⁻¹⁶ Ω m² along a, 20.8 along c and 61.4 along b, with a harmonic mean of 23.8."]}, "run_times": {"this_property": ["r²SCAN single point with band energies, 5 runs (11 atoms, 240 k-points): from 19 s (bands at 70 k-points) to 46 s (bands at 320 k-points) on 16 vCPUs (AMD EPYC), summing to 2.8 min.", "BoltzTraP2, band interpolation and Boltzmann transport, 3 runs (11 atoms): from 3 s (5 bands, 70 irreducible k-points) to 3 s (6 bands, 436 irreducible k-points) on 4 vCPUs (AMD EPYC), summing to 9 s.", "Together these used 45 vCPU-minutes."]}}